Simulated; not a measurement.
{"formula": "CaZn2N2", "space_group": "P-3m1", "property": "relaxed structure and ground state", "method": {"name": "r²SCAN+D4", "program": "dft", "in_general": "The crystal is relaxed with density functional theory in a plane-wave PAW code, using r²SCAN+D4, with spin. That is r²SCAN, a meta-GGA functional, with the D4 correction for dispersion forces. DFT starts from a learned potential's guess (PET-MAD or PET-OMat) where that lies near the starting structure, and from the starting structure too where the guess goes far. A few collinear magnetic orders are tried wherever a moment survives, and the relaxation keeps the starting symmetry unless such an order lowers it. All this is at 0 K, for perfectly ordered crystals, without zero-point energy, spin–orbit coupling or a Hubbard U. D4 adds an attraction between pairs of atoms, whose strength goes by their elements, their numbers of neighbours and their estimated charges, and a term for triples. For many elements the pairs' strength can change abruptly with the number of neighbours, which put steps of up to 40 meV per atom in the energies of their measured crystals as we scaled the cells. Such steps turned up with Be, Na, Mg, K, Ca, Cr, Mn, Fe, Co, Ni, Rb, Sr, Tc, Ru, Pd, In, Sn, Cs, Ba, Eu, Re, Os, Tl and Pb, though seldom with some of them. Smaller ones, of up to about 7 meV per atom, also turned up with some of the other elements, most often Mo and W."}, "notes": ["The dispersion term of r²SCAN+D4 can change abruptly with an atom's number of neighbours. As we scaled measured crystals' cells, this put steps of up to 25 meV per atom in the energies of some with Ca. We didn't check this crystal or its elements' references for such a step. One could make its cell and energy wrong."], "structure": {"cell": {"a": 3.429, "c": 5.955}, "sites": [["Ca", "1a", 0, 0, 0], ["Zn", "2d", "1/3", "2/3", 0.3616], ["N", "2d", "1/3", "2/3", 0.7392]], "relaxed_in": "r²SCAN+D4", "starting_structure": "a calculated one from the Materials Project", "before_relaxation": {"space_group": "P-3m1", "cell": {"a": 3.446, "c": 5.99}, "sites": [["Ca", "1a", 0, 0, 0], ["Zn", "2d", "1/3", "2/3", 0.362], ["N", "2d", "1/3", "2/3", 0.7384]]}}, "values": {"volume_Å3_per_atom": 12.13, "density_g_per_cm3": 5.45, "formation_energy_eV_per_atom": -0.59, "band_gap_eV": 1.18, "least_direct_gap_eV": 1.18, "magnetic_order": "none"}, "notes_on_the_results": {"notes": ["Relaxed CaZn₂N₂: space group P-3m1, 5 atoms in the primitive cell, 12.13 Å³ per atom, 5.45 g/cm³", "Neighbours: Ca has 6 N at 2.52 Å and 6 Zn at 2.92 Å [CaN₆ octahedron, angles 86 to 94°]. Zn has 4 N (3 at 2.07 and 1 at 2.25 Å), 3 Zn at 2.58 Å and 3 Ca at 2.92 Å [ZnN₄ tetrahedron]. N has 4 Zn (3 at 2.07 and 1 at 2.25 Å) and 3 Ca at 2.52 Å. The shortest Ca–Ca distance is 3.43 Å.", "Formation energy: −0.590 eV per atom, from fcc Ca (space group Fm-3m), hcp Zn (space group P6_3/mmc) and N₂ molecules.", "Magnetism: no moments survive from a start with parallel spins.", "Band gap (r²SCAN+D4): 1.18 eV, direct, at Γ."]}, "run_times": {"this_calculation": ["r²SCAN+D4 single point, 2 runs (5 atoms): 3 s (196 k-points, spin-polarised) and 4 s (847 k-points) on 4 vCPUs (AMD EPYC).", "r²SCAN+D4 relaxation (5 atoms, 196 k-points, 6 steps): 4 s on 4 vCPUs (AMD EPYC).", "r²SCAN+D4 single point with band energies, 2 runs (5 atoms, 196 k-points): 3 s (bands at 3 k-points) and 4 s (bands at 131 k-points) on 4 vCPUs (AMD EPYC).", "Together these used 72 vCPU-seconds."]}}